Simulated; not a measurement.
{"series": "Scattering at VSi2(0001), with about 8 annealed adsorbed atoms on each nm²", "what_changes": "the element", "about": "These values are gathered from the members' own records, and the series may have further members that aren't given here. A pair of members is compared in the methods that have both. The methods disagree on it if two put it in opposite orders, each by more than any stated margin, and it's otherwise too close to tell if one is within that margin. Signs are counted likewise. A percentage is null where the mean size is within the margin. Agreement between methods doesn't show that they're right.", "quantities": [{"quantity": "drift_lost", "methods_and_checks": ["Plane-wave PAW DFT in the DFT code gave the probabilities with which the face reflects each Bloch state at the Fermi level of a half-infinite crystal into each other one. Boltzmann's equation then gave what that costs a current along the face, with the crystal's own band velocities and one mean free path for all states. Nothing is fitted. Structures were relaxed in r²SCAN (with rVV10 under a sheet), in cells about 1 nm wide, but for steps and ordered layers. A learned potential first relaxed any defects and roughness, and annealed or melted any cover that was laid at random, which may have ordered. All methods share those structures. Faces and their endings were chosen by their geometry, and not by their energies. drift_lost is 0 for a face that keeps every electron's velocity along it, and 1 for a diffuse one, and it passes 1 where electrons are turned back. One minus it is the specularity that gives a thick film the same resistivity under Fuchs' boundary condition on this crystal's own Fermi surface. That isn't the one that the free-electron formula would fit, nor the share that keeps its wavevector. The added resistivity times the thickness is for one such face on a film that is much thicker than the mean free path, and doesn't depend on that path. Both are means over the current's directions in the face, unless one is named. A point defect's cross-section is the rise in drift_lost over the flat bare face's, times the area for each defect. The atoms are frozen. Left out are roughness on scales beyond the cell, any conduction by surface states or by a covering layer itself, collisions while an electron lingers at the face, and a thin film's own quantised bands. This method missed its lab check. The main method differed from 14 measured rises in resistivity of thin single-crystal films, of 6 elemental metals, by a factor of 1.8 on average (all too low), with a guessed roughness or cover and the other face diffuse. In the one magnet it was over fourfold too low. It differed from 12 measured effects of covering or roughening a face by a factor of 2.0 on average, and on differences between one metal's covers did hardly better than predicting none. Nearly all of those measurements are from one laboratory. No compound has a firm check. Earlier calculations of scattering at faces missed too. For adsorbates in eight small cells, a cutoff of 570 eV, a thicker slab and a denser self-consistent mesh each moved drift_lost by at most 1.5%, four times the summed k-points by at most 3% (but one bare face's by 7%), and a deeper and finer relaxation by at most 6%. Cells 1.5 times as wide moved it by at most 3% for four rough faces and by +13% for an oxidised one, and raised four lone adsorbates' cross-sections by 0 to 23%. A smearing of 0.2 eV can itself change a face's reflections. Quantum wave packets, in tight-binding models fitted to DFT, were run on wide unrelaxed films 4 to 10 nm thick, with a lifetime of 15 fs. Their rise over the bulk's resistivity was the following multiple of this model's for the same finite film: 1.07 to 1.4 for rough Cu(111) and Cu(100), 1.4 to 1.6 for rough Rh(111), 1.6 to 2.4 for rough Mo(100), 0.8 to 0.9 for flat Cu(111), 1.2 to 1.3 for flat Rh(111), and 1.6 to 1.9 for flat Mo(100). On flat Cu(100) they gave a rise of 2 to 4%, where this model gives under 0.5%."]}]}